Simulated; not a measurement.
{"formula": "TlIn2UI6", "space_group": "R3", "property": "band gap", "method": {"name": "HSE06, without phonons or spin–orbit coupling", "program": "dft", "known_error": "We have no test on such magnets, and in our tests on four magnetic dioxides of actinides HSE06 missed the measured gap by 0.3 eV on average."}, "notes": ["The least direct gap is taken within one spin.", "Spin–orbit coupling, which is left out, may narrow this gap.", "In our tests on 202 insulators with thallium, it took 0.15 eV off the gap in the median, and up to 1.0.", "Coordinates of k are in the reciprocal axes of the conventional cell.", "The remaining notes are on the crystal's structure and ground state.", "The ground state's moments on uranium are the spins alone, without the orbital moments that spin–orbit coupling brings. The real moments on uranium, and their order, may be quite different, or they may vanish.", "r²SCAN+U can choose the wrong magnetic order, or give one to a crystal that really has none."], "caution": "The crystal's structure or ground state is in some doubt; see the notes after the results.", "values": {"band_gap_eV": 2.68, "gap_type": "indirect", "valence_top_at": "zone-boundary point k = (0, 0, 1.5)", "conduction_bottom_at": "zone-boundary point k = (0.5, 0, 0.5)", "least_direct_gap_eV": 2.81, "least_direct_gap_at": "zone-boundary point k = (0.5, 0, 0.5)", "band_gap_with_spin_orbit_eV": null, "sizes_of_the_largest_moments_within_atomic_spheres_μB": {"U": 2.86}}, "structure": {"cell": {"a": 8.672, "c": 22.257}, "sites": [["Tl", "3a", 0, 0, 0], ["In", "3a", 0, 0, 0.1963], ["In", "3a", 0, 0, 0.7074], ["U", "3a", 0, 0, 0.5091], ["I", "9b", 0.0013, 0.2854, 0.5986], ["I", "9b", 0.0519, 0.7115, 0.1003]], "relaxed_in": "r²SCAN+U (U = 1 eV on uranium)", "starting_structure": "a calculated one from the Alexandria database"}, "ground_state": {"method": "r²SCAN+U", "program": "dft", "energy_above_hull_meV_per_atom": 38, "band_gap_eV": 2.16, "band_gap_with_spin_orbit_eV": 1.76, "magnetic_order": "ferromagnetic", "kind_of_order_is_decided_in_this_method": false}, "notes_on_the_results": {"notes": ["Both edges belong to the majority spin.", "HSE06 with spin–orbit coupling isn't set up here for magnets. The change that the coupling makes in r²SCAN+U would leave a gap of 2.28 eV, but what it does to this partly filled shell there needn't hold in HSE06.", "The remaining notes are on the crystal's structure and ground state.", "The magnetic order is undecided, since the lowest states are too close to rank with confidence. The spins lie 8.7 Å or more apart and hardly couple, so they would be paramagnetic at all but the lowest temperatures.", "The gap depends on the order: in r²SCAN+U and on the same k-points, another state, with opposed spins and no net moment, has a gap that is 0.14 eV wider."]}, "run_times": {"this_property": ["HSE06 single point with band energies, 2 runs (10 atoms, 16 k-points, bands at 2 k-points, spin-polarised): 8.7 to 12 min each on 16 vCPUs (Intel Xeon).", "PBEsol+U single point, 2 runs (10 atoms, 9 k-points, spin-polarised): 20 to 28 s each on 4 vCPUs (Intel Xeon).", "PBEsol+U search for the lowest filling of the orbitals (10 atoms, 9 k-points, spin-polarised, light settings): 3.2 min on 4 vCPUs (Intel Xeon).", "Together these used 5.9 vCPU-hours."]}}